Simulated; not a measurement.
{"formula": "YCo2Ga", "space_group": "Pmma", "property": "Bader charges", "method": {"name": "r²SCAN, with Bader's analysis of the density", "program": "our DFT code", "known_error": "In our tests on over 100 crystals, our DFT code's and VASP's mean charges of an element differed by 0.01 e in the median, and by about 0.3 e at most, in perchlorates, where our DFT code's match a calculation with all the electrons."}, "notes": ["Sites are numbered by element in the order of the structure's list, and are given only where an element's atoms differ by 0.05 e or more.", "A Bader charge is not an oxidation state: in a salt it's usually smaller, and in an alloy it also counts how the atoms share the space.", "Our own script averages the atoms' charges, and gives any maximum of the density on a bond between two like atoms of a non-metal or metalloid to those atoms.", "Electrons between the atoms, as in an electride, count as an atom's unless the density has a maximum there.", "The remaining notes are on the crystal's structure and ground state.", "r²SCAN puts the magnetic metals Cr, Fe and Co too low in energy beside many of their compounds, so one that has been made can seem unstable, most of all where that element is among its competing phases.", "r²SCAN can give a metal moments that are too large, or that the real one lacks, and can choose the wrong order."], "caution": "The crystal's structure or ground state is in some doubt; see the notes after the results.", "values": {"mean_charges_e": {"Y": 1.59, "Co": -0.4, "Ga": -0.79}, "charges_of_unlike_sites_e": {"Co1": -0.31, "Co2": -0.49}, "mean_basin_volumes_Å3": {"Y": 15.7, "Co": 14.0, "Ga": 22.2}}, "structure": {"cell": {"a": 4.871, "b": 3.952, "c": 6.854}, "sites": [["Y", "2e", 0.25, 0, 0.3148], ["Co", "2b", 0, 0.5, 0], ["Co", "2e", 0.25, 0, 0.9027], ["Ga", "2f", 0.25, 0.5, 0.6659]], "relaxed_in": "r²SCAN", "starting_structure": "a calculated one from the Alexandria database"}, "ground_state": {"method": "r²SCAN", "program": "our DFT code", "energy_above_hull_meV_per_atom": 38, "magnetic_order": "antiferromagnetic", "kind_of_order_is_decided_in_this_method": false}, "notes_on_the_results": {"notes": ["The remaining notes are on the crystal's structure and ground state.", "The magnetic order is undecided, since the lowest states are too close to rank with confidence."]}, "run_times": {"this_property": ["Our DFT code, r²SCAN single point with Bader charges (16 atoms, 320 k-points, spin-polarised): 49 s on 16 vCPUs (AMD EPYC)."]}}